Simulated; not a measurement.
{"formula": "C12H12CoN10O2", "space_group": "Aea2", "property": "effective masses", "method": {"name": "r²SCAN+rVV10 without spin–orbit coupling or phonons, as the bare bands' conductivity masses, averaged over each edge's carriers at 300 K", "program": "The DFT code and BoltzTraP2 26.3.1"}, "notes": ["The layers lie in the ab plane.", "A carrier's mass is the harmonic mean over directions.", "The distance to the next band is the least at one k-point, among the states within 0.1 eV of the edge.", "A density-of-states mass is that of one band with both spins which would hold as many carriers.", "The moments are held in their order, which a real crystal may have lost at 300 K. Another order, even of nearly the same energy, can halve or double a heavy mass.", "Values are capped at 50 mₑ. A heavier mass is only rough, and the interpolation's noise can make it far too light.", "Coordinates of k are in the reciprocal axes of the conventional cell.", "The remaining notes are on the crystal's structure and ground state.", "Without a U, the gap in r²SCAN+rVV10 of a compound with moments on an open d shell can be several times too narrow.", "r²SCAN+rVV10 can choose the wrong magnetic order, or give one to a crystal that really has none."], "caution": "Some of these results are doubtful; see the notes after them.", "structure": {"cell": {"a": 12.401, "b": 15.98, "c": 7.363}, "sites": [["Co", "4a", 0, 0, 0.0064], ["C", "8b", 0.0278, 0.1857, 0.1044], ["C", "8b", 0.0693, 0.2661, 0.0997], ["C", "8b", 0.1449, 0.1404, 0.8836], ["C", "8b", 0.1559, 0.2827, 0.984], ["C", "8b", 0.1935, 0.2181, 0.8737], ["C", "8b", 0.2124, 0.3625, 0.9909], ["O", "4a", 0, 0, 0.2916], ["O", "4a", 0, 0, 0.7323], ["N", "8b", 0.064, 0.1235, 0.999], ["N", "8b", 0.1595, 0.4488, 0.5075], ["N", "8b", 0.1696, 0.4363, 0.0422], ["N", "8b", 0.1816, 0.3693, 0.4661], ["N", "8b", 0.2481, 0.4894, 0.5521], ["H", "8b", 0.0368, 0.33, 0.6969], ["H", "8b", 0.0567, 0.4733, 0.1576], ["H", "8b", 0.0392, 0.3134, 0.1918], ["H", "8b", 0.0585, 0.4807, 0.8693], ["H", "8b", 0.1721, 0.0897, 0.7976], ["H", "8b", 0.2608, 0.2279, 0.783]], "relaxed_in": "r²SCAN+rVV10", "starting_structure": "a measured one from the Crystallography Open Database"}, "values": {"electron_mass_mₑ": 8.3, "electron_masses_by_direction_mₑ": {"along b": 5.0, "along a": 7.6, "along c": 38}, "electron_mass_within_layers_mₑ": 6.0, "electron_density_of_states_mass_mₑ": 5.9, "effective_density_of_conduction_states_at_300_K_per_cm3": 3.6e+20, "conduction_bottom_at": "near k = (0, 0, 0.55)", "distance_to_the_next_conduction_band_of_its_spin_eV": 0.0, "distance_to_the_conduction_bottom_of_the_other_spin_eV": 0.67, "hole_mass_mₑ": 27, "hole_masses_by_direction_mₑ": {"along b": 15, "along a": 26, "along c": "over 50"}, "hole_mass_within_layers_mₑ": 20, "hole_density_of_states_mass_mₑ": 11, "effective_density_of_valence_states_at_300_K_per_cm3": 9.2e+20, "valence_top_at": "zone-boundary point k = (0, 1, 0)", "distance_to_the_next_valence_band_of_its_spin_eV": 0.0, "distance_to_the_valence_top_of_the_other_spin_eV": 0.19}, "ground_state": {"method": "r²SCAN+rVV10", "program": "dft", "energy_above_hull_meV_per_atom": 240, "magnetic_order": "ferromagnetic", "kind_of_order_is_decided_in_this_method": false}, "notes_on_the_results": {"notes": ["Holes, whose edge lies at the zone-boundary point k = (0, 1, 0): 15.4 mₑ along b, 26.4 along a and 110 along c, with a harmonic mean of 26.9. Within the layers the mass runs from 15.4 mₑ along b to 26.4 along a, with a harmonic mean of 19.5. Their density-of-states mass, that of one band with both spins which would hold as many carriers as all their valleys do, is 11.0 mₑ. At the edge's own wavevector, the next band of its spin lies 0.03 eV lower. Among the states within 0.1 eV of the edge, that vertical distance falls to zero. The other spin's edge lies about 0.19 eV lower.", "HSE06 puts the conduction bottom near k = (0, 1, 0.33), so the electrons' masses may differ from these.", "HSE06 puts the valence top at Γ, so the holes' masses may differ from these.", "The gap of these bands, 1.59 eV, is well under HSE06's, 3.87, but HSE06 can overstate the gaps of such compounds, so either may be the nearer.", "The remaining notes are on the crystal's structure and ground state.", "The magnetic order is undecided, since the lowest states are too close to rank with confidence. The spins lie 7.2 Å or more apart and hardly couple, so they would be paramagnetic at all but the lowest temperatures.", "The gap depends on the order: in r²SCAN+rVV10 and on the same k-points, another state, with opposed spins and no net moment, has a gap that is 0.05 eV wider."], "on_the_method": {"known_error": "We have no test on magnets or on bands as narrow as its electrons' and holes', whose masses depend strongly on the functional, and whose real carriers often hop as small polarons."}}, "run_times": {"this_property": ["r²SCAN+rVV10 single point with band energies, 6 runs (74 atoms, 108 k-points, spin-polarised): from 70 s (bands at 1 k-point) to 7.2 min (bands at 320 k-points) on 16 vCPUs (AMD EPYC), summing to 22 min.", "BoltzTraP2, band interpolation and Boltzmann transport (74 atoms, 8 bands, 185 irreducible k-points): 4 s on 4 vCPUs (AMD EPYC).", "Together these used 5.8 vCPU-hours."]}}